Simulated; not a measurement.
{"formula": "Hf2Ti3Zn3", "space_group": "Pmmm", "property": "relaxed structure and formation energy", "method": {"name": "r²SCAN", "program": "dft", "known_error": "On alloys and other crystals with few anions or none in our tests, it missed measured formation enthalpies by 0.05 eV per atom and volumes by 1.5% on average. Its competing phases and elements may have used any of our builds. Put on one zero, their energies agreed within 0.13 meV per atom in nine of ten, but about one magnetic run in fifty ended in another state."}, "notes": ["A learned potential took the relaxation's first steps, and DFT finished it. No distortion of lower symmetry was looked for, except any that an order of spins or orbitals brings, so the crystal may be unstable against one.", "The values with spin–orbit coupling rest on a further run, with no atom moved and the spins started along c. All the others leave it out.", "The hull is built from a list of measured and predicted phases of these elements, in the same method. Most of those were relaxed by a learned potential and then loosely by DFT, which in a few left the potential's cell as it was.", "In our tests the cohesive energies of 22 transition metals missed by 0.4 eV per atom on average, and a compound carries its elements' errors in proportion.", "The states at the Fermi level are averaged over about 0.1 eV.", "A label such as Ti1 counts that element's sites, in the structure's order.", "The formation energy is relative to hcp Hf, ω-Ti (lower in r²SCAN than its usual form) and hcp Zn.", "Our list of phases has no other structure of this formula, so none was compared.", "r²SCAN can give a metal moments that are too large, or that the real one lacks, and can choose the wrong order."], "structure": {"cell": {"a": 4.117, "b": 4.139, "c": 8.051}, "sites": [["Hf", "2q", 0, 0, 0.2535], ["Ti", "1e", 0, 0.5, 0], ["Ti", "2t", 0.5, 0.5, 0.2607], ["Zn", "1b", 0.5, 0, 0], ["Zn", "1d", 0.5, 0, 0.5], ["Zn", "1g", 0, 0.5, 0.5]], "relaxed_in": "r²SCAN", "before_relaxation": {"source": "a calculated one from the Alexandria database", "space_group": "Pmmm", "cell": {"a": 4.119, "b": 4.137, "c": 8.085}, "sites": [["Hf", "2q", 0, 0, 0.2525], ["Ti", "1e", 0, 0.5, 0], ["Ti", "2t", 0.5, 0.5, 0.2546], ["Zn", "1b", 0.5, 0, 0], ["Zn", "1d", 0.5, 0, 0.5], ["Zn", "1g", 0, 0.5, 0.5]]}}, "values": {"formation_energy_eV_per_atom": -0.153, "energy_above_hull_meV_per_atom": 56, "cohesive_energy_eV_per_atom": 4.05, "band_gap_eV": 0.0, "states_at_fermi_level_per_eV_per_atom": 0.61, "unenhanced_sommerfeld_coefficient_mJ_per_K2_per_mol_of_atoms": 1.45, "density_g_per_cm3": 8.43, "volume_Å3_per_atom": 17.15, "magnetic_order": "antiferromagnetic", "kind_of_order_is_decided_in_this_method": true, "net_moment_μB_per_formula_unit": 0.0, "formation_energy_with_spin_orbit_eV_per_atom": -0.154, "band_gap_with_spin_orbit_eV": 0.0, "states_at_fermi_level_with_spin_orbit_per_eV_per_atom": 0.62, "dimensions_of_bonding": 3, "is_polar": false, "nearest_neighbours_Å": {"Ti–Zn": 2.82, "Hf–Zn": 2.86, "Hf–Ti": 2.91}, "neighbours": {"Hf": "6 Zn (2 at 2.86, 2 at 2.87 and 2 at 2.90 Å) and 6 Ti (2 at 2.91 and 4 at 2.92 Å) [cuboctahedron]", "Ti1": "4 Hf at 2.91 Å, 4 Zn at 2.92 Å and 4 Ti at 2.94 Å [cuboctahedron]", "Ti2": "6 Zn (2 at 2.82, 2 at 2.83 and 2 at 2.95 Å), 4 Hf at 2.92 Å and 2 Ti at 2.94 Å [cuboctahedron]", "Zn1": "4 Hf at 2.90 Å and 8 Ti (4 at 2.92 and 4 at 2.95 Å) [cuboctahedron]", "Zn2": "4 Ti at 2.83 Å, 4 Hf at 2.86 Å and 4 Zn at 2.92 Å [cuboctahedron]", "Zn3": "4 Ti at 2.82 Å, 4 Hf at 2.87 Å and 4 Zn at 2.92 Å [cuboctahedron]"}, "shortest_distances_of_other_pairs_Å": {"Hf–Hf": 3.97}, "lowest_mixture_of_other_formulas": [{"formula": "Hf2Zn", "space_group": "I4/mmm", "share_of_atoms": 0.375, "formation_energy_eV_per_atom": -0.202, "structure_is_from": "the Materials Project"}, {"formula": "Ti2Zn", "space_group": "I4/mmm", "share_of_atoms": 0.375, "formation_energy_eV_per_atom": -0.18, "structure_is_from": "the Materials Project"}, {"formula": "TiZn", "space_group": "P4/mmm", "share_of_atoms": 0.25, "formation_energy_eV_per_atom": -0.263, "structure_is_by_analogy": true}], "energy_above_that_mixture_meV_per_atom": 56}, "run_times": {"relaxation_and_ground_state": ["The learned potential PET-MAD, first guess at the structure, which DFT may not use (8 atoms): 16 s on 4 vCPUs (AMD EPYC).", "r²SCAN single point (8 atoms, 64 k-points, spin-polarised): 30 s on 4 vCPUs (AMD EPYC).", "r²SCAN relaxation, 3 runs (spin-polarised): from 16 s (8 atoms, 294 k-points, 5 steps) to 55 s (16 atoms, 350 k-points, 5 steps) on 16 vCPUs, summing to 2.0 min.", "r²SCAN single point, 7 runs (8 atoms, light settings): from 12 s (216 k-points) to 33 s (288 k-points, spin-polarised) on 4 vCPUs (AMD EPYC), summing to 3.0 min.", "r²SCAN single point, 14 runs (spin-polarised): from 11 s (16 atoms, 108 k-points, light settings) to 35 s (16 atoms, 350 k-points) on 16 vCPUs, summing to 4.6 min.", "r²SCAN single point with band energies (16 atoms, 350 k-points, bands at 174 k-points, spin-polarised): 64 s on 16 vCPUs (AMD EPYC).", "r²SCAN single point with density of states (16 atoms, 72 k-points, 576-point k-mesh for the density of states, spin-polarised): 30 s on 16 vCPUs (AMD EPYC).", "r²SCAN+SOC single point with density of states (16 atoms, 72 k-points, 576-point k-mesh for the density of states): 1.7 min on 16 vCPUs (AMD EPYC).", "Together these used 2.9 vCPU-hours."]}}